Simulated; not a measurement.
{"formula": "MgCd3Te4", "space_group": "I-42m", "property": "point defect", "of": {"defect": "Mg on Cd's site", "site": ["Cd", "2b", 0, 0, 0.5]}, "method": {"name": "r²SCAN+rVV10 supercell at one k-point, searched from several starting structures in PBEsol, corrected for its size, and set against HSE06's band edges", "program": "VASP 6.6.1, with our DFT code for the band edges and the permittivity, and pydefect 0.10.1 for the correction", "known_error": "This sort of defect wasn't checked systematically, but donors' levels deeper than 0.1 eV were 0.4 eV from measured ones on average, and anion vacancies' 0.6 eV; formation energies were 0.5 eV off for Schottky and Frenkel pairs, nearly all in halides, and a like calculation of neutral oxygen vacancies was 0.8 eV off."}, "notes": ["An electron that might trap itself beside it wasn't sought. Places off the site weren't searched at a charge of 0, and so small an ion may lie lower at one. Only the nearest neighbours are listed, so longer bonds may be left out.", "The remaining notes are on the crystal's structure and ground state.", "The gap in r²SCAN+rVV10 is typically 20 to 30% too narrow, by our tests.", "With spin–orbit coupling a gap in r²SCAN+rVV10 is usually too narrow, so it needn't be nearer the real one than the gap without."], "caution": "Some of these results are doubtful; see the notes after them.", "values": {"host_band_gap_eV": 2.01, "stable_charges": [0], "transition_levels": [], "formation_energy_with_fermi_level_at_valence_band_top_eV": {"0": -0.01}, "formation_energy_with_fermi_level_in_mid_gap_eV": -0.01, "growth_for_these_energies": {"favours_the_defect": "most", "chemical_potentials_from_elements_at_0_K_eV": {"Mg": -1.02, "Cd": 0.0}, "in_equilibrium_with": ["solid MgTe from the Materials Project"]}}, "structure": {"cell": {"a": 6.497, "c": 12.993}, "sites": [["Mg", "2a", 0, 0, 0], ["Cd", "2b", 0, 0, 0.5], ["Cd", "4d", 0, 0.5, 0.25], ["Te", "8i", 0.2472, 0.2472, 0.1237]], "relaxed_in": "r²SCAN+rVV10", "starting_structure": "a calculated one from the Alexandria database"}, "ground_state": {"method": "r²SCAN+rVV10", "program": "our DFT code", "energy_above_hull_meV_per_atom": 2, "magnetic_order": "none"}, "notes_on_the_results": {"notes": ["Charges from +2 to −2 were calculated, in a supercell of 48 atoms whose images lie 12.2 Å apart. There, at one mean-value k-point, away from Γ, VASP relaxed 15 defect structures with PBEsol, and then, with r²SCAN+rVV10, the best at each charge that the defect held. A relaxation stops, often at its first step in the second functional, once it is predicted to gain under 4 meV more in the first or 8 meV in the second, and that gain is counted. One that runs out of steps may have up to 50 meV left. The size correction (after Kumagai and Oba) uses a static permittivity of 9.5. Of two sites it is on the one that is lowest at a charge of 0, by 0.00 eV in PBEsol. Its other charges were started only there, and on another site its levels may differ.", "Aligned by the mean electrostatic potential, HSE06's valence-band top lies 0.24 eV below r²SCAN+rVV10's, and its conduction-band bottom 0.14 eV above r²SCAN+rVV10's, whose gap is 1.63 eV with the supercell's settings. These values leave out spin–orbit coupling, which narrows the ground state's gap by 0.26 eV. Unless it is said below, a deep level stays put while those edges move, so its depth changes by that edge's shift.", "The defect is neutral at every Fermi level, with no level in the gap.", "At a charge of 0, it has 4 Te at 2.80 Å, where Cd had 4 Te at 2.82 Å.", "These energies put the crystal 2 meV per atom above its competing phases of other formulas, which is within the functional's error, so it is taken as level with them, which narrows the chemical potentials' range or fixes them.", "With the Fermi level at the valence-band top, the formation energy is 1.00 eV at a charge of +2. By these runs that charge is never stable, and in a larger cell the defect may not keep it."]}, "run_times": {"this_property": ["Our DFT code, r²SCAN single point, 2 runs (8 atoms): 9 s (32 k-points) and 12 s (147 k-points) on 4 vCPUs (AMD EPYC).", "Our DFT code, r²SCAN single point with band energies, 3 runs (8 atoms): from 8 s (32 k-points, bands at 10 k-points) to 14 s (32 k-points, bands at 39 k-points) on 4 vCPUs (AMD EPYC), summing to 33 s.", "Our DFT code, HSE06 single point with band energies (8 atoms, 32 k-points, bands at 1 k-point): 45 s on 16 vCPUs (AMD EPYC).", "Our DFT code, r²SCAN DFPT Γ-point phonons, permittivity and Born charges with their ground state (8 atoms, 75 k-points, 7×7×7 k-mesh for the density and further k-points of its own for the field's response): 57 s on 16 vCPUs (AMD EPYC).", "pydefect, finite-size charge corrections, 13 runs: 2 to 3 s each on 4 vCPUs, summing to 27 s.", "Its runs, timed or not, include those on the perfect crystal, and any on an element, but not those behind its hull of competing phases."]}}